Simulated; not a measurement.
{"material": "amorphous SiO₂/largely crystalline HfO₂ with an oxide layer of 50% Po and 50% Y, at 3.6×10¹⁴ cations/cm²", "family": "thinner and thicker dipole layers between amorphous silica and largely crystalline hafnia", "design": {"dopant": "Y", "codopant": "Po", "share": 50, "cations": 4}, "added_cations_1e14_per_cm2": {"Po": 1.81, "Y": 1.81}, "method": "Learned potentials made this structure. NEP89 quenched the two films, and PET-MAD relaxed them, and then, with every mass set to 25 u, melted the middle of the stack at 5000 K, held it at 3200 K for 4.5 ps, cooled it to 1400 K in 9 ps and then to 100 K, and relaxed it. r²SCAN at 500 eV (PAW, Γ point, dipole correction) then relaxed it for up to 12 steps, towards 0.12 eV/Å. Atoms tagged 0 stayed where the potentials put them, and those tagged 2 moved as one body. The undoped stacks' and crystalline oxides' values were calculated beforehand in the DFT code, with the same PAW files. A threshold shift is the vacuum step of a blank, which is the same stack with a layer of HfO₂, less this stack's. The blank's layer has as many cations as this one. What HSE06 adds to the blank is taken from a blank with eight. No cell was tested for whether bonds still join the silica to the hafnia.", "check_against_measurements": "At this dose the method failed its check. With La, Al and Y, mean shifts from the blank were 0.165 V off, where predicting no shift gives 0.166, though the three came out in the measured order. From the stack with no layer, which wasn't the check's zero, they were 0.05 V off. The measured values were interpolated or scaled from other doses, and the other elements and quantities are unchecked at this one. No measured shift was compared for Po. Measured with Y alone, in other stacks: −0.14 V for 0.1 nm of its oxide, and −0.22 V for 0.7 nm (Zheng et al., IEEE Transactions on Electron Devices, 2022).", "limits": "There is no silicon channel, gate metal or fixed charge, and the layer was put at the interface by hand. The potentials have no explicit long-range electrostatics. PET-MAD's energies favour large dipoles more than r²SCAN's do, so it probably exaggerates differences between layers. The slab's free faces can set its gap. The melt's height is fixed by an assumed volume for each oxide, which the added thickness mostly repeats.", "note": "This is one small glass. Its step scatters from glass to glass by 0.6 to 1.2 V, depending on the layer, so only the mean of many is a prediction. A state's shares are as the DFT code divides it among the atoms, and another division would give other shares.", "zero_of_the_shifts": "The blank only adds HfO₂ to HfO₂, which should shift nothing, yet its vacuum step lies 0.21 ± 0.05 V from that of the stack with no layer, for an unknown cause. So the zero of these shifts is unsure by about that much, and those from the blank were mostly more negative than the measured ones.", "threshold_shift_of_all_cells_V": {"mean": -0.517, "standard_error": 0.073, "cells": 127, "mean_from_the_stack_with_no_layer": -0.297}, "r2SCAN": {"vacuum_step_hafnia_less_silica_eV": -1.435, "slab_gap_eV": 3.079, "highest_filled_state_shares": {"O": 0.95, "Si": 0.0, "Hf": 0.05, "Po": 0.0, "Y": 0.0}, "lowest_empty_state_shares": {"O": 0.47, "Si": 0.03, "Hf": 0.05, "Po": 0.45, "Y": 0.0}, "threshold_shift_V": 0.628, "largest_force_left_eV_per_angstrom": 0.137, "dopants": {"Po": {"effective_coordination_number": 3.7, "oxygen_bond_angstrom": 2.074, "share_of_its_oxygens_on_Si": 0.5, "share_of_its_oxygens_on_Hf": 0.62}, "Y": {"effective_coordination_number": 4.98, "oxygen_bond_angstrom": 2.268, "share_of_its_oxygens_on_Si": 0.77, "share_of_its_oxygens_on_Hf": 0.54}}, "Si_O_Si_bridges": 39, "oxygens_on_one_Si": 18, "O_O_bonds": 0}, "HSE06_on_that_structure": {"vacuum_step_hafnia_less_silica_eV": -1.546, "slab_gap_eV": 4.064}, "structure_from_the_learned_potentials": {"cell_angstrom": [10.5, 10.5, 28.0], "elements": "O Si Si O O Si Si O O Si O O Si O O O O O Si O O O O O O O O O Si O O Si O O O Si Si O O O Si O O O Si O O Si O O Si Si Si O Si O O O O Si O O Si Si Si O Si Si O O O O Hf Hf O Hf Hf O O O Hf Hf O O O O O O O O O O Hf O O O Hf Hf Hf O O O O O O Hf O Hf O O O O O O O O O Hf Hf Hf O O O Hf O O O Hf O O Hf Hf Hf O O Hf O O Hf O O Hf O Hf Po Y O O Y O O O Po O O", "tags": "10001011111010010011000010101010111011110000100001011100011010100010011012111211221212221212222112122111222112121122222121111112121121222211112211111111111", "positions_angstrom": [[10.113, 0.228, 9.773], [2.773, 7.508, 6.126], [5.548, 6.995, 6.93], [3.584, 1.217, 7.871], [2.682, 1.032, 10.327], [3.217, 6.475, 8.636], [9.838, 5.636, 10.641], [0.8, 0.135, 12.177], [4.82, 10.179, 9.615], [5.632, 10.402, 13.655], [7.611, 2.578, 9.313], [2.497, 7.604, 7.725], [4.423, 7.873, 15.107], [8.548, 8.969, 5.968], [0.393, 4.509, 6.704], [4.526, 9.261, 14.21], [6.854, 7.806, 7.442], [10.115, 5.268, 9.068], [4.034, 1.097, 9.411], [5.644, 0.117, 12.046], [9.142, 8.653, 8.538], [6.147, 5.694, 6.168], [2.276, 0.732, 5.738], [8.913, 0.657, 7.505], [9.46, 4.278, 11.468], [10.33, 0.14, 5.361], [2.862, 1.245, 12.991], [8.212, 4.478, 7.412], [10.021, 2.954, 12.134], [4.796, 1.503, 5.588], [8.642, 6.65, 10.921], [2.027, 4.667, 6.658], [2.982, 6.854, 10.184], [7.415, 0.039, 9.887], [4.98, 2.307, 9.924], [0.05, 9.358, 8.959], [6.132, 3.396, 9.506], [7.16, 9.986, 14.004], [2.084, 8.215, 12.345], [10.074, 5.199, 14.931], [6.69, 4.342, 6.869], [7.545, 0.778, 5.245], [4.416, 7.71, 5.974], [2.776, 3.269, 6.248], [6.016, 9.809, 10.644], [5.593, 3.934, 8.011], [2.401, 5.958, 5.69], [9.656, 5.201, 7.52], [9.346, 6.672, 6.909], [4.674, 7.744, 16.724], [8.824, 0.057, 5.973], [1.895, 1.303, 11.695], [1.699, 7.448, 11.014], [0.851, 8.458, 10.008], [1.202, 10.078, 6.066], [2.55, 5.073, 8.146], [4.798, 6.534, 8.29], [0.725, 6.181, 11.276], [6.283, 4.579, 10.563], [6.364, 1.635, 6.002], [8.916, 1.771, 11.785], [6.475, 1.238, 7.584], [0.246, 3.732, 14.99], [3.366, 1.736, 6.355], [7.773, 1.135, 8.567], [0.888, 9.844, 7.656], [8.65, 5.95, 14.959], [8.456, 7.984, 7.234], [6.737, 3.186, 5.757], [7.507, 5.329, 13.95], [6.291, 8.298, 11.022], [1.851, 8.677, 5.472], [4.878, 3.835, 18.461], [4.67, 2.242, 22.33], [1.253, 9.721, 17.171], [0.115, 0.864, 16.428], [2.82, 6.281, 16.832], [2.918, 1.093, 22.754], [8.951, 7.49, 14.595], [9.591, 7.52, 18.345], [2.916, 10.159, 21.226], [6.422, 10.158, 21.225], [7.903, 5.751, 16.436], [4.669, 3.494, 20.748], [4.436, 5.12, 16.824], [6.421, 8.785, 22.695], [9.919, 8.784, 22.706], [8.18, 8.746, 20.743], [6.419, 10.005, 19.08], [2.917, 6.346, 22.755], [6.372, 3.454, 16.635], [4.669, 0.77, 20.939], [9.917, 4.904, 21.231], [8.169, 6.022, 20.935], [6.42, 1.093, 22.753], [3.032, 9.867, 19.115], [8.474, 9.279, 15.268], [4.669, 7.492, 22.326], [3.404, 2.421, 14.629], [1.161, 8.746, 20.743], [8.171, 3.496, 20.746], [2.163, 0.829, 15.534], [10.256, 2.858, 16.279], [10.309, 10.158, 14.772], [1.168, 0.773, 20.937], [2.916, 4.905, 21.233], [4.668, 6.02, 20.94], [1.026, 3.814, 18.502], [6.474, 4.85, 19.076], [6.42, 3.534, 22.701], [4.016, 2.239, 16.671], [8.171, 0.773, 20.934], [2.777, 7.593, 15.179], [6.798, 7.463, 18.814], [1.168, 3.495, 20.75], [2.915, 8.785, 22.694], [6.419, 6.344, 22.753], [8.171, 2.24, 22.328], [6.419, 4.906, 21.23], [5.878, 4.922, 15.272], [4.67, 8.745, 20.743], [1.344, 1.854, 18.04], [2.547, 7.352, 18.422], [8.174, 9.137, 18.509], [1.297, 5.091, 17.03], [9.968, 9.954, 19.177], [9.809, 4.788, 19.055], [8.171, 7.492, 22.326], [1.001, 2.642, 11.53], [9.915, 3.532, 22.704], [8.103, 5.953, 18.45], [2.871, 0.59, 17.505], [1.166, 7.493, 22.327], [2.934, 4.412, 19.035], [9.916, 6.34, 22.755], [9.919, 10.154, 21.228], [9.919, 1.089, 22.755], [1.166, 6.021, 20.939], [4.969, 8.697, 18.534], [7.35, 8.698, 16.71], [5.492, 1.97, 18.671], [0.892, 8.514, 18.72], [2.919, 3.535, 22.706], [1.168, 2.239, 22.332], [6.053, 1.398, 16.805], [1.9, 9.552, 13.996], [5.221, 1.204, 14.517], [10.062, 2.93, 13.732], [6.769, 6.269, 11.77], [8.85, 0.138, 16.928], [4.707, 3.866, 14.202], [1.842, 3.656, 14.756], [9.293, 10.335, 11.573], [4.661, 10.212, 17.135], [5.291, 6.729, 14.4]]}, "structure_after_r2SCAN": {"cell_angstrom": [10.5, 10.5, 28.0], "elements": "O Si Si O O Si Si O O Si O O Si O O O O O Si O O O O O O O O O Si O O Si O O O Si Si O O O Si O O O Si O O Si O O Si Si Si O Si O O O O Si O O Si Si Si O Si Si O O O O Hf Hf O Hf Hf O O O Hf Hf O O O O O O O O O O Hf O O O Hf Hf Hf O O O O O O Hf O Hf O O O O O O O O O Hf Hf Hf O O O Hf O O O Hf O O Hf Hf Hf O O Hf O O Hf O O Hf O Hf Po Y O O Y O O O Po O O", "tags": "10001011111010010011000010101010111011110000100001011100011010100010011012111211221212221212222112122111222112121122222121111112121121222211112211111111111", "positions_angstrom": [[10.176, 0.248, 9.763], [2.773, 7.508, 6.126], [5.548, 6.995, 6.93], [3.584, 1.217, 7.871], [2.724, 0.91, 10.238], [3.217, 6.475, 8.636], [9.862, 5.626, 10.639], [0.962, 0.156, 12.182], [4.888, 10.133, 9.485], [5.845, 10.461, 13.426], [7.618, 2.575, 9.316], [2.497, 7.604, 7.725], [4.783, 7.858, 14.773], [8.548, 8.969, 5.968], [0.393, 4.509, 6.704], [4.771, 9.295, 13.961], [6.854, 7.806, 7.442], [10.115, 5.268, 9.068], [4.089, 1.045, 9.369], [5.766, 0.188, 11.845], [9.142, 8.653, 8.538], [6.147, 5.694, 6.168], [2.276, 0.732, 5.738], [8.913, 0.657, 7.505], [9.52, 4.237, 11.429], [10.33, 0.14, 5.361], [3.095, 1.38, 12.789], [8.212, 4.478, 7.412], [10.136, 2.935, 12.081], [4.796, 1.503, 5.588], [8.674, 6.645, 10.894], [2.027, 4.667, 6.658], [2.976, 6.859, 10.18], [7.483, 0.021, 9.798], [4.995, 2.271, 9.912], [0.05, 9.358, 8.959], [6.135, 3.375, 9.497], [7.393, 10.049, 13.735], [2.118, 8.219, 12.348], [10.435, 5.272, 14.623], [6.69, 4.342, 6.869], [7.545, 0.778, 5.245], [4.416, 7.71, 5.974], [2.776, 3.269, 6.248], [6.112, 9.81, 10.493], [5.593, 3.934, 8.011], [2.401, 5.958, 5.69], [9.656, 5.201, 7.52], [9.346, 6.672, 6.909], [5.182, 7.791, 16.355], [8.824, 0.057, 5.973], [2.017, 1.321, 11.601], [1.705, 7.446, 11.029], [0.818, 8.465, 10.049], [1.202, 10.078, 6.066], [2.55, 5.073, 8.146], [4.798, 6.534, 8.29], [0.744, 6.172, 11.29], [6.27, 4.567, 10.535], [6.364, 1.635, 6.002], [9.041, 1.712, 11.841], [6.475, 1.238, 7.584], [0.616, 3.815, 14.802], [3.366, 1.736, 6.355], [7.773, 1.135, 8.567], [0.888, 9.844, 7.656], [9.035, 6.056, 14.599], [8.456, 7.984, 7.234], [6.737, 3.186, 5.757], [7.89, 5.393, 13.632], [6.351, 8.314, 10.924], [1.851, 8.677, 5.472], [5.338, 3.897, 18.067], [5.111, 2.446, 21.884], [1.778, 9.728, 16.694], [0.406, 0.882, 16.497], [3.31, 6.267, 16.642], [3.36, 1.298, 22.308], [9.311, 7.599, 14.19], [10.061, 7.696, 18.054], [3.358, 10.364, 20.781], [6.863, 10.362, 20.779], [8.316, 5.886, 16.084], [5.11, 3.699, 20.302], [4.965, 5.187, 16.459], [6.863, 8.989, 22.249], [10.361, 8.988, 22.26], [8.622, 8.951, 20.298], [6.856, 10.151, 18.644], [3.358, 6.55, 22.309], [6.911, 3.459, 16.138], [5.111, 0.974, 20.493], [10.358, 5.108, 20.785], [8.61, 6.227, 20.489], [6.862, 1.297, 22.307], [3.38, 10.017, 18.718], [8.804, 9.367, 14.913], [5.11, 7.697, 21.881], [3.736, 2.537, 14.349], [1.602, 8.951, 20.298], [8.613, 3.701, 20.3], [2.463, 1.051, 15.296], [10.78, 2.996, 16.204], [10.616, 10.239, 14.741], [1.61, 0.978, 20.492], [3.357, 5.11, 20.787], [5.109, 6.224, 20.494], [1.392, 3.924, 18.063], [6.908, 4.999, 18.633], [6.862, 3.739, 22.255], [4.409, 2.441, 16.461], [8.613, 0.978, 20.489], [3.168, 7.526, 14.965], [7.189, 7.621, 18.496], [1.609, 3.7, 20.305], [3.356, 8.99, 22.249], [6.86, 6.549, 22.308], [8.613, 2.444, 21.883], [6.86, 5.111, 20.784], [6.296, 4.922, 14.894], [5.112, 8.949, 20.298], [1.796, 1.904, 17.854], [3.118, 7.51, 18.134], [8.616, 9.302, 18.14], [1.655, 5.286, 16.661], [10.497, 10.25, 18.548], [10.237, 4.956, 18.641], [8.612, 7.697, 21.88], [1.07, 2.612, 11.383], [10.356, 3.737, 22.259], [8.526, 6.129, 18.064], [3.324, 0.762, 17.121], [1.607, 7.698, 21.882], [3.364, 4.619, 18.532], [10.357, 6.545, 22.31], [10.361, 10.359, 20.783], [10.36, 1.294, 22.31], [1.608, 6.225, 20.494], [5.397, 8.782, 18.145], [7.895, 8.644, 16.397], [6.178, 2.125, 18.321], [1.419, 8.616, 18.312], [3.36, 3.739, 22.26], [1.61, 2.444, 21.887], [6.559, 1.444, 16.474], [2.152, 9.565, 14.012], [5.473, 1.251, 14.305], [10.329, 2.908, 13.679], [6.75, 6.315, 11.659], [8.941, 0.424, 16.593], [5.075, 3.925, 13.831], [2.195, 3.786, 14.467], [9.523, 10.33, 11.582], [5.091, 10.314, 16.787], [5.65, 6.773, 13.966]]}, "run_times": ["melt and quench of 2 cells with the learned potential PET-MAD, 64 runs (155 atoms): 2,011 to 4,575 s each on 4 vCPUs (AMD EPYC, Intel Xeon).", "r²SCAN relaxation, 128 runs (155 atoms): 317 to 1,698 s each on 16 vCPUs (AMD EPYC, Intel Xeon).", "HSE06 single point, 4 runs (155 atoms): 602 to 861 s each on 16 vCPUs (AMD EPYC)."]}